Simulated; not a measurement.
{"formula": "Ba2AgIn3Ga4", "space_group": "P-4m2", "property": "electric field gradients and quadrupole couplings", "method": {"name": "r²SCAN", "program": "dft", "known_error": "In our tests on 74 crystals, 83 quadrupole couplings of various elements lay typically 10% from the measured ones, and within 25% four times in five, though small ones can be far off."}, "notes": ["The gradients are for atoms at rest. Vzz is the tensor's principal value of largest size. A coupling is the size of eQVzz/h, for the isotope's tabulated quadrupole moment Q (Stone, IAEA, INDC(NDS)-0833, 2021). A site's number counts its element's sites in the structure's order.", "Spin–orbit coupling is left out, which can move the gradients at and beside In. In our tests it moved some heavy elements' by next to nothing, and Bi's in Bi₂Se₃ by over half."], "caution": "Some of these results are doubtful; see the notes after them.", "values": {"sites": {"Ba": {"Vzz_1e21_V_per_m2": -3.1, "asymmetry": 0.85, "isotope": "137Ba", "quadrupole_coupling_size_MHz": 17.7, "highest_NQR_line_MHz": 9.87}, "Ag": {"Vzz_1e21_V_per_m2": -2.62, "asymmetry": 0.0}, "In1": {"Vzz_1e21_V_per_m2": -6.37, "asymmetry": 0.0, "isotope": "115In", "quadrupole_coupling_size_MHz": 119, "highest_NQR_line_MHz": 19.8}, "In2": {"Vzz_1e21_V_per_m2": -1.09, "asymmetry": 0.64, "isotope": "115In", "quadrupole_coupling_size_MHz": 20.3, "highest_NQR_line_MHz": 3.27}, "Ga1": {"Vzz_1e21_V_per_m2": -6.23, "asymmetry": 0.0, "Vzz_axis": "along c", "isotope": "69Ga", "quadrupole_coupling_size_MHz": 25.8, "highest_NQR_line_MHz": 12.9}, "Ga2": {"Vzz_1e21_V_per_m2": -5.62, "asymmetry": 0.0, "Vzz_axis": "along c", "isotope": "69Ga", "quadrupole_coupling_size_MHz": 23.2, "highest_NQR_line_MHz": 11.6}, "Ga3": {"Vzz_1e21_V_per_m2": -0.99, "asymmetry": 0.88, "Vzz_axis": "at right angles to c", "isotope": "69Ga", "quadrupole_coupling_size_MHz": 4.08, "highest_NQR_line_MHz": 2.29}}}, "structure": {"cell": {"a": 4.728, "c": 11.402}, "sites": [["Ba", "2g", 0, 0.5, 0.2511], ["Ag", "1a", 0, 0, 0], ["In", "1b", 0.5, 0.5, 0], ["In", "2g", 0, 0.5, 0.6313], ["Ga", "1c", 0.5, 0.5, 0.5], ["Ga", "1d", 0, 0, 0.5], ["Ga", "2g", 0, 0.5, 0.873]], "relaxed_in": "r²SCAN", "starting_structure": "a calculated one from the Alexandria database"}, "ground_state": {"method": "r²SCAN", "program": "dft", "energy_above_hull_meV_per_atom": 43, "magnetic_order": "none"}, "notes_on_the_results": {"notes": ["By Löwdin's projections, Ga1's p orbital along the axis of Vzz holds 0.78 electrons, and the two across it 0.61 each on average; Ga2's p orbital along the axis of Vzz holds 0.76 electrons, and the two across it 0.61 each on average; Ga3's p orbital along the axis of Vzz holds 0.75 electrons, and the two across it 0.78 each on average. These counts move charge from anions to cations, so they compare only between sites with like neighbours, and to about 0.03 electron. In our tests an imbalance of under 0.2 electron followed the gradient poorly.", "At Ba, Ag, In1 and In2, a coarser mesh of k-points may change the gradient by up to a quarter, or by 0.04 × 10²¹ V/m² where it is small.", "Where the asymmetry is near 1, Vzz's sign and axis say little."]}, "run_times": {"this_property": ["r²SCAN single point with electric field gradients, 2 runs (10 atoms): 18 s (726 k-points) and 27 s (1,440 k-points) on 16 vCPUs (AMD EPYC).", "r²SCAN single point (10 atoms, 384 k-points): 51 s on 4 vCPUs (AMD EPYC).", "Together these used 15 vCPU-minutes."]}}